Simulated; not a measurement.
{"formula": "Ba3Ta2S8", "space_group": "R-3m", "property": "relaxed structure and formation energy", "method": {"name": "r²SCAN+rVV10", "program": "dft", "known_error": "On compounds with a large volume per atom in our tests, it missed measured formation enthalpies by 0.06 eV per atom and volumes by 1.7% on average. Its competing phases and elements may have used any of our builds. Put on one zero, their energies agreed within 0.13 meV per atom in nine of ten, but about one magnetic run in fifty ended in another state."}, "notes": ["A learned potential took the relaxation's first steps, and DFT finished it. No distortion of lower symmetry was looked for, except any that an order of spins or orbitals brings, so the crystal may be unstable against one.", "The values with spin–orbit coupling rest on a further run, with no atom moved. All the others leave it out.", "The hull is built from a list of measured and predicted phases of these elements, in the same method. Most of those were relaxed by a learned potential and then loosely by DFT, which in a few left the potential's cell as it was.", "In our tests the cohesive energies of 22 transition metals missed by 0.4 eV per atom on average, and a compound carries its elements' errors in proportion.", "A label such as Ba1 counts that element's sites, in the structure's order.", "The formation energy is relative to bcc Ba, bcc Ta and orthorhombic S₈.", "The gap in r²SCAN+rVV10 is typically 20 to 30% too narrow, by our tests."], "values": {"formation_energy_eV_per_atom": -1.806, "energy_above_hull_meV_per_atom": 29, "cohesive_energy_eV_per_atom": 5.5, "band_gap_eV": 2.56, "gap_is_direct": false, "least_direct_gap_eV": 2.77, "density_g_per_cm3": 4.73, "volume_Å3_per_atom": 27.8, "magnetic_order": "none", "formation_energy_with_spin_orbit_eV_per_atom": -1.804, "band_gap_with_spin_orbit_eV": 2.56, "least_direct_gap_with_spin_orbit_eV": 2.75, "dimensions_of_bonding": 3, "is_polar": false, "nearest_neighbours_Å": {"Ta–S": 2.26, "Ba–S": 3.03}, "neighbours": {"Ba1": "12 S (6 at 3.33 and 6 at 3.99 Å) [distorted BaS₁₂ icosahedron]", "Ba2": "10 S (1 at 3.03, 3 at 3.28 and 6 at 3.50 Å)", "Ta": "4 S at 2.26 Å [TaS₄ tetrahedron]", "S1": "1 Ta at 2.26 Å and 4 Ba (1 at 3.03 and 3 at 3.99 Å)", "S2": "1 Ta at 2.26 Å and 4 Ba (1 at 3.28, 1 at 3.33 and 2 at 3.50 Å)"}, "lowest_mixture_of_other_formulas": [{"formula": "Ba5Ta4S15", "space_group": "C2/m", "share_of_atoms": 0.923, "formation_energy_eV_per_atom": -1.766, "structure_is_from": "our own calculations"}, {"formula": "BaS", "space_group": "Fm-3m", "share_of_atoms": 0.077, "formation_energy_eV_per_atom": -2.448, "structure_is_from": "the Materials Project"}], "energy_above_that_mixture_meV_per_atom": 13}, "measured": ["Measured on Ba3Ta2S8 (P2/m): volume 25.06 Å³/atom (diffraction)."], "structure": {"cell": {"a": 6.885, "c": 26.408}, "sites": [["Ba", "3a", 0, 0, 0], ["Ba", "6c", 0, 0, 0.2064], ["Ta", "6c", 0, 0, 0.4065], ["S", "6c", 0, 0, 0.321], ["S", "18h", 0.1572, 0.8428, 0.1043]], "relaxed_in": "r²SCAN+rVV10", "before_relaxation": {"source": "a calculated one from the Alexandria database", "space_group": "R-3m", "cell": {"a": 6.989, "c": 26.658}, "sites": [["Ba", "3a", 0, 0, 0], ["Ba", "6c", 0, 0, 0.2069], ["Ta", "6c", 0, 0, 0.4069], ["S", "6c", 0, 0, 0.3219], ["S", "18h", 0.1575, 0.8425, 0.1039]]}}, "notes_on_the_results": {"notes": ["Through its 12 S, Ba1 shares faces with 8 Ba, and edges with 6 Ba and 6 Ta. Through its 10 S, Ba2 shares faces with 7 Ba, edges with 3 Ta, and corners with 6 Ba and 4 Ta. Through its 4 S, Ta shares edges with 6 Ba, and corners with 4 Ba.", "The crystal lies 29 meV per atom above another structure of this formula, a measured one (COD 1530515) in space group P2/m. That structure has a formation energy of −1.834 eV per atom and 25.1 Å³ per atom, and is listed with 39 atoms in its primitive cell. On its own mesh of k-points, that structure's gap is 0.9 eV in r²SCAN+rVV10 (a full calculation, which looks between those k-points, may find it up to 1 eV narrower, or closed).", "No moments survive from a start with parallel spins.", "The band gap is indirect, from Γ to the zone-boundary point k = (0.5, 0, 0.5). The least direct gap lies at the zone-boundary point k = (0, 0, 1.5). Here k is in the reciprocal axes of the conventional cell."]}, "run_times": {"relaxation_and_ground_state": ["The learned potential PET-MAD, first guess at the structure, which DFT may not use (13 atoms): 14 s on 4 vCPUs (AMD EPYC).", "r²SCAN+rVV10 single point, 3 runs (13 atoms): from 7 s (25 k-points) to 13 s (128 k-points) on 4 vCPUs (AMD EPYC), summing to 32 s.", "r²SCAN+rVV10 relaxation (13 atoms, 36 k-points, 6 steps): 7 s on 16 vCPUs (AMD EPYC).", "r²SCAN+rVV10 single point with band energies (13 atoms, 36 k-points, bands at 39 k-points): 10 s on 16 vCPUs (AMD EPYC).", "r²SCAN+rVV10 single point with band energies, 2 runs (13 atoms, 36 k-points): 9 s (bands at 11 k-points) and 14 s (bands at 22 k-points) on 4 vCPUs (AMD EPYC).", "r²SCAN+rVV10+SOC single point with band energies (13 atoms, 25 k-points, bands at 9 k-points): 9 s on 16 vCPUs (AMD EPYC).", "Together these used 12 vCPU-minutes."]}}